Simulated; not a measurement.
{"formula": "Al2(SeO4)3", "space_group": "R-3", "property": "Bader charges", "method": {"name": "r²SCAN, with Bader's analysis of the density", "program": "our DFT code", "known_error": "In our tests on over 100 crystals, our DFT code's and VASP's mean charges of an element differed by 0.01 e in the median, and by about 0.3 e at most, in perchlorates, where our DFT code's match a calculation with all the electrons."}, "notes": ["Sites are numbered by element in the order of the structure's list, and are given only where an element's atoms differ by 0.05 e or more.", "A Bader charge is not an oxidation state: in a salt it's usually smaller, and in an alloy it also counts how the atoms share the space.", "Our own script averages the atoms' charges, and gives any maximum of the density on a bond between two like atoms of a non-metal or metalloid to those atoms.", "The remaining notes are on the crystal's structure and ground state.", "The gap in r²SCAN is typically 20 to 30% too narrow, by our tests."], "caution": "The crystal's structure or ground state is in some doubt; see the notes after the results.", "structure": {"cell": {"a": 8.309, "c": 22.288}, "sites": [["Al", "6c", 0, 0, 0.1422], ["Al", "6c", 0, 0, 0.3514], ["Se", "18f", 0.0024, 0.2871, 0.7489], ["O", "18f", 0.0151, 0.8164, 0.1872], ["O", "18f", 0.0343, 0.1914, 0.0886], ["O", "18f", 0.0895, 0.2149, 0.3998], ["O", "18f", 0.0928, 0.2156, 0.6969]], "relaxed_in": "r²SCAN", "starting_structure": "a calculated one from the Materials Project"}, "values": {"mean_charges_e": {"Al": 2.63, "Se": 3.12, "O": -1.22}, "charges_of_unlike_sites_e": {"O1": -1.25, "O2": -1.19, "O3": -1.21, "O4": -1.22}, "mean_basin_volumes_Å3": {"Al": 3.2, "Se": 7.8, "O": 15.4}}, "ground_state": {"method": "r²SCAN", "program": "our DFT code", "energy_above_hull_meV_per_atom": 0, "magnetic_order": "none"}, "notes_on_the_results": {"notes": ["The basins leave out 3% of the cell, where the density is under 0.001 electrons per bohr³.", "The remaining notes are on the crystal's structure and ground state.", "Learned potentials relaxed some other structures of this formula and put them higher, and DFT didn't calculate them, so one may still be lower."]}, "run_times": {"this_property": ["Our DFT code, r²SCAN single point with Bader charges (34 atoms, 98 k-points): 16 s on 16 vCPUs (AMD EPYC)."]}}